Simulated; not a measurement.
{"formula": "SrRhAsO6", "space_group": "P312", "property": "infrared spectrum", "method": {"name": "r²SCAN, from the harmonic vibrations at Γ and the Born charges, with those charges from Berry phases, and with the electronic permittivity in HSE06", "program": "dft", "known_error": "In our tests of r²SCAN on 200 measured infrared and Raman lines of 41 crystals, half of the frequencies were within 1.6% and nine in ten within 7%, soft ones worst, but no intensity was compared with a measurement; none of those tests was on a magnet."}, "notes": ["By symmetry, the optical modes are 3A1, seen in Raman spectra alone; 5A2, seen in infrared spectra alone; and 8E, seen in both Raman and infrared spectra.", "Only a few kinds of bond are examined in naming a mode's motion, so it may also stretch others.", "The lines are at their harmonic, transverse frequencies. Stability away from Γ wasn't calculated. Intensities are areas, averaged over directions and for a mole of the formula as it's written. A relative one has the largest as 100, and is null where symmetry forbids the line. Brackets give the direction of the field that is absorbed. Only the main shares of the kinetic energy are given.", "The remaining notes are on the crystal's structure and ground state.", "r²SCAN can choose the wrong magnetic order, or give one to a crystal that really has none."], "caution": "The crystal's structure or ground state is in some doubt; see the notes after the results.", "values": {"infrared_active_lines": 13, "strongest_line_cm-1": null}, "structure": {"cell": {"a": 5.034, "c": 5.398}, "sites": [["Sr", "1a", 0, 0, 0], ["Rh", "1d", "1/3", "2/3", 0.5], ["As", "1f", "2/3", "1/3", 0.5], ["O", "6l", 0.3897, 0.0164, 0.3043]], "relaxed_in": "r²SCAN", "starting_structure": "a calculated one from the Alexandria database"}, "ground_state": {"method": "r²SCAN", "program": "dft", "energy_above_hull_meV_per_atom": 89, "magnetic_order": "antiferromagnetic"}, "notes_on_the_results": {"notes": ["In our tests HSE06's electronic permittivity was 5% below the measured one in MnO, and 7 to 25% below PBEsol+U's in four oxides. In r²SCAN the least direct gap is only 0.26 eV, under our limit of 0.3 eV, below which the response to a field may not be converged. So the spectrum's numbers are only as calculated, and none but the number of lines counts as a value.", "The Born charges, as means over directions and each element's atoms, are 2.91 for Sr, 3.52 for Rh, 4.44 for As and −1.81 for O. A line's dipole needn't follow from the mean Born charges, since their principal values run from 2.53 to 3.69 for Sr, from 2.08 to 4.23 for Rh, from 1.10 to 6.11 for As and from −3.62 to −0.49 for O.", "The highest longitudinal wave lies at 718 cm⁻¹.", "The remaining notes are on the crystal's structure and ground state.", "Without a U, the gap in r²SCAN of a compound with moments on an open d shell can be several times too narrow.", "The ground state leaves out spin–orbit coupling, which is strong on Rh, and can change or remove the moments, and with them the order and any gap."]}, "run_times": {"this_property": ["r²SCAN finite-difference Γ-point phonons with their ground state (18 atoms, 256 k-points, spin-polarised): 3.0 min on 16 vCPUs (AMD EPYC).", "r²SCAN single point with Berry-phase polarisation, 10 runs (18 atoms, 256 k-points, spin-polarised): 5 to 78 s each on 16 vCPUs, summing to 7.9 min.", "HSE06 single point (18 atoms, 48 k-points, spin-polarised): 22 s on 16 vCPUs (AMD EPYC).", "HSE06 DFPT permittivity and Born charges with their ground state (18 atoms, 48 k-points, further k-points of its own for the field's response, spin-polarised): 10 min on 32 vCPUs (Intel Xeon).", "Together these used 8.4 vCPU-hours."]}}